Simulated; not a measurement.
{"material": "amorphous SiO₂/largely crystalline HfO₂ with an oxide layer of 50% Ca and 50% Sc", "family": "dipole layers between amorphous silica and largely crystalline hafnia", "design": {"dopant": "Sc", "codopant": "Ca", "share": 50}, "added_cations_1e14_per_cm2": {"Ca": 3.63, "Sc": 3.63}, "method": "Learned potentials made this structure. NEP89 quenched the two films, and PET-MAD relaxed them, and then, with every mass set to 25 u, melted the middle of the stack at 5000 K, held it at 3200 K for 4.5 ps, cooled it to 1400 K in 9 ps and then to 100 K, and relaxed it. r²SCAN at 500 eV (PAW, Γ point, dipole correction) then relaxed it for up to 12 steps, towards 0.12 eV/Å. Atoms tagged 0 stayed where the potentials put them, and those tagged 2 moved as one body. The undoped stacks' and crystalline oxides' values were calculated beforehand in the DFT code, with the same PAW files. A threshold shift is the vacuum step of a blank, which is the same stack with a layer of HfO₂, less this stack's.", "check_against_measurements": "This method missed its check: for six elements, differences between mean shifts were 0.32 V off, where 0.25 was allowed and predicting no change gives 0.44. That supports a large change's direction, and not its size. The other quantities are unchecked. No measured shift was compared for Ca. Measured with Sc alone, in other stacks: −0.05 V for a whole film of its oxide, with fixed charge taken out (Adachi et al., ECS Transactions 11(4), 157, 2007).", "limits": "There is no silicon channel, gate metal or fixed charge, and the layer was put at the interface by hand. The potentials have no explicit long-range electrostatics. PET-MAD's energies favour large dipoles more than r²SCAN's do, so it probably exaggerates differences between layers. The slab's free faces can set its gap. The melt's height is fixed by an assumed volume for each oxide, which the added thickness mostly repeats.", "note": "This is one small glass. Its step scatters from glass to glass by 0.6 to 1.2 V, depending on the layer, so only the mean of many is a prediction. A state's shares are as the DFT code divides it among the atoms, and another division would give other shares.", "zero_of_the_shifts": "The blank only adds HfO₂ to HfO₂, which should shift nothing, yet its vacuum step lies 0.26 ± 0.05 V from that of the stack with no layer, for an unknown cause. So the zero of these shifts is unsure by about that much, and those from the blank were mostly more negative than the measured ones.", "threshold_shift_of_all_cells_V": {"mean": -0.496, "standard_error": 0.076, "cells": 128, "mean_from_the_stack_with_no_layer": -0.231}, "r2SCAN": {"vacuum_step_hafnia_less_silica_eV": 0.459, "slab_gap_eV": 3.719, "highest_filled_state_shares": {"Si": 0.0, "O": 0.94, "Hf": 0.03, "Sc": 0.01, "Ca": 0.01}, "lowest_empty_state_shares": {"Si": 0.28, "O": 0.68, "Hf": 0.0, "Sc": 0.01, "Ca": 0.03}, "threshold_shift_V": -1.987, "largest_force_left_eV_per_angstrom": 0.099, "dopants": {"Ca": {"effective_coordination_number": 4.8, "oxygen_bond_angstrom": 2.329, "share_of_its_oxygens_on_Si": 0.53, "share_of_its_oxygens_on_Hf": 0.53}, "Sc": {"effective_coordination_number": 4.59, "oxygen_bond_angstrom": 2.039, "share_of_its_oxygens_on_Si": 0.53, "share_of_its_oxygens_on_Hf": 0.47}}, "Si_O_Si_bridges": 43, "oxygens_on_one_Si": 10, "O_O_bonds": 0}, "structure_from_the_learned_potentials": {"cell_angstrom": [10.5, 10.5, 29.0], "elements": "Si O O O O O O O O O Si O Si O O Si Si Si O O O O Si O O O O O Si O O Si O O O Si Si O O O O O O O O Si O Si O O Si Si Si O Si Si Si Si O O Si O O Si O O O Si O O Si O O O Hf Hf Hf O O Hf Hf O O O O Hf O O O Hf O O Hf O O O Hf O O Hf Hf Hf O Hf O O O O Hf O Hf O O O Hf Hf O O O O Hf O Hf O Hf O O O O Hf O O O O O O O Hf O O O O Hf Hf O O O O Sc Ca Sc Sc O O O Ca Sc Ca O O O Ca", "tags": "101111111000101100001001001001001111110001001000101111111000110011000111211211111111222211121212121221211221222221112122212122121222112111211222111111111111111111", "positions_angstrom": [[8.464, 4.364, 13.144], [1.604, 3.578, 8.823], [8.805, 1.521, 10.133], [2.116, 3.076, 11.174], [9.252, 7.736, 14.406], [8.465, 9.616, 9.875], [8.743, 2.733, 12.704], [5.752, 5.498, 16.078], [6.036, 9.037, 10.646], [5.848, 6.997, 9.186], [1.526, 3.075, 7.29], [8.261, 9.441, 5.558], [9.558, 2.297, 11.325], [1.726, 1.472, 7.224], [9.57, 10.345, 13.876], [1.921, 6.937, 11.135], [8.939, 3.014, 6.205], [4.393, 4.19, 7.232], [9.164, 0.213, 7.682], [5.529, 4.785, 6.173], [4.936, 0.797, 10.844], [5.599, 0.946, 6.387], [9.341, 0.075, 6.064], [2.987, 1.137, 12.513], [7.541, 5.536, 7.743], [2.897, 3.779, 6.626], [5.292, 0.539, 13.563], [0.413, 10.182, 5.802], [8.28, 0.438, 9.002], [1.697, 7.045, 12.722], [4.138, 5.215, 8.464], [7.196, 8.347, 6.191], [1.252, 5.593, 10.52], [7.912, 8.702, 12.349], [1.59, 0.509, 10.192], [1.802, 1.508, 11.478], [1.88, 9.48, 9.666], [7.236, 4.714, 12.152], [1.435, 9.415, 8.042], [3.192, 10.084, 6.154], [8.231, 4.339, 5.501], [0.286, 1.512, 12.091], [5.116, 2.912, 7.927], [6.744, 0.899, 8.717], [8.09, 7.142, 10.133], [7.1, 5.345, 6.183], [7.702, 2.66, 7.228], [7.386, 6.855, 8.687], [3.385, 9.278, 10.319], [7.171, 6.848, 5.503], [1.143, 4.033, 10.282], [4.642, 6.027, 9.756], [4.624, 1.353, 12.36], [10.11, 3.61, 10.574], [4.805, 9.95, 9.975], [8.593, 9.106, 13.87], [7.651, 8.591, 10.764], [1.708, 10.411, 6.786], [7.702, 8.119, 7.72], [9.097, 1.572, 5.413], [5.654, 4.37, 12.203], [3.184, 5.773, 15.332], [4.488, 10.1, 8.383], [6.295, 1.896, 7.525], [1.172, 8.204, 10.367], [5.239, 2.828, 12.316], [5.653, 8.899, 6.208], [4.717, 10.113, 6.774], [10.487, 3.394, 6.716], [5.177, 4.927, 10.784], [4.71, 5.868, 14.846], [3.484, 6.801, 10.581], [4.618, 5.863, 23.587], [1.04, 5.928, 19.787], [5.063, 5.815, 18.248], [6.056, 9.366, 22.06], [10.325, 2.256, 18.005], [9.094, 7.651, 17.711], [1.186, 7.768, 17.813], [7.722, 0.587, 19.413], [2.449, 7.584, 19.436], [3.55, 2.425, 19.772], [6.323, 2.276, 19.904], [6.319, 5.881, 19.904], [2.176, 5.865, 23.536], [0.806, 2.365, 22.055], [9.868, 9.365, 23.587], [4.942, 0.616, 21.769], [4.998, 7.418, 14.523], [4.994, 2.354, 18.27], [8.86, 9.311, 19.727], [10.19, 7.615, 21.772], [5.023, 9.395, 18.204], [4.943, 7.614, 21.774], [4.835, 9.574, 16.2], [10.192, 4.116, 21.771], [10.32, 9.355, 18.32], [2.176, 2.366, 23.528], [6.387, 7.584, 17.937], [8.722, 4.114, 23.164], [6.059, 2.365, 22.065], [7.826, 4.095, 19.463], [9.868, 5.864, 23.587], [7.739, 7.587, 19.447], [3.538, 9.321, 19.652], [4.942, 4.114, 21.773], [2.217, 0.613, 21.573], [8.966, 4.094, 17.626], [0.807, 5.866, 22.061], [2.176, 9.369, 23.534], [3.47, 4.113, 23.161], [7.427, 2.368, 23.543], [7.47, 4.11, 21.58], [6.406, 0.55, 17.86], [2.432, 4.118, 19.482], [10.342, 5.867, 17.925], [7.469, 0.62, 21.58], [1.027, 2.329, 19.852], [7.469, 7.615, 21.579], [4.617, 9.364, 23.584], [3.47, 0.613, 23.158], [8.857, 2.348, 19.537], [6.056, 5.864, 22.063], [9.138, 0.494, 17.845], [3.471, 7.613, 23.162], [7.426, 9.368, 23.534], [6.337, 9.37, 19.892], [2.22, 4.116, 21.574], [1.034, 9.322, 19.949], [8.721, 7.614, 23.163], [9.87, 2.364, 23.584], [10.19, 0.614, 21.769], [6.372, 4.07, 18.082], [1.057, 4.079, 17.986], [4.617, 2.362, 23.587], [3.599, 5.847, 19.704], [1.113, 0.507, 17.958], [2.445, 0.639, 19.478], [7.427, 5.866, 23.536], [0.236, 2.362, 15.95], [8.871, 5.852, 19.516], [2.219, 7.614, 21.578], [0.807, 9.365, 22.059], [8.722, 0.614, 23.163], [5.37, 2.426, 16.211], [4.976, 5.017, 13.498], [9.843, 5.132, 12.941], [7.801, 1.789, 15.487], [0.229, 6.447, 14.06], [7.368, 7.318, 15.919], [9.492, 1.681, 14.591], [6.081, 0.601, 15.626], [7.244, 9.338, 14.748], [0.377, 5.771, 15.932], [3.89, 7.53, 17.862], [1.99, 4.017, 15.988], [7.084, 3.593, 16.17], [3.124, 8.048, 15.865], [3.789, 4.108, 17.86], [7.986, 4.486, 14.658], [3.875, 0.676, 18.042], [5.612, 8.903, 13.149]]}, "structure_after_r2SCAN": {"cell_angstrom": [10.5, 10.5, 29.0], "elements": "Si O O O O O O O O O Si O Si O O Si Si Si O O O O Si O O O O O Si O O Si O O O Si Si O O O O O O O O Si O Si O O Si Si Si O Si Si Si Si O O Si O O Si O O O Si O O Si O O O Hf Hf Hf O O Hf Hf O O O O Hf O O O Hf O O Hf O O O Hf O O Hf Hf Hf O Hf O O O O Hf O Hf O O O Hf Hf O O O O Hf O Hf O Hf O O O O Hf O O O O O O O Hf O O O O Hf Hf O O O O Sc Ca Sc Sc O O O Ca Sc Ca O O O Ca", "tags": "101111111000101100001001001001001111110001001000101111111000110011000111211211111111222211121212121221211221222221112122212122121222112111211222111111111111111111", "positions_angstrom": [[8.404, 4.286, 13.124], [1.604, 3.578, 8.823], [8.846, 1.52, 10.086], [2.118, 3.032, 11.172], [9.281, 7.453, 14.331], [8.434, 9.62, 9.894], [8.66, 2.659, 12.634], [5.443, 5.042, 15.862], [6.031, 9.0, 10.641], [5.848, 6.997, 9.186], [1.526, 3.075, 7.29], [8.261, 9.441, 5.558], [9.558, 2.287, 11.302], [1.726, 1.472, 7.224], [9.553, 10.062, 13.754], [1.97, 6.898, 11.157], [8.939, 3.014, 6.205], [4.393, 4.19, 7.232], [9.164, 0.213, 7.682], [5.529, 4.785, 6.173], [4.835, 0.75, 10.736], [5.599, 0.946, 6.387], [9.341, 0.075, 6.064], [3.023, 1.131, 12.519], [7.541, 5.536, 7.743], [2.897, 3.779, 6.626], [5.323, 0.286, 13.398], [0.413, 10.182, 5.802], [8.28, 0.438, 9.002], [1.731, 7.035, 12.731], [4.138, 5.215, 8.464], [7.196, 8.347, 6.191], [1.296, 5.556, 10.545], [7.878, 8.503, 12.324], [1.597, 0.436, 10.242], [1.813, 1.468, 11.501], [1.876, 9.422, 9.667], [7.195, 4.707, 12.131], [1.435, 9.415, 8.042], [3.192, 10.084, 6.154], [8.231, 4.339, 5.501], [0.279, 1.507, 12.106], [5.116, 2.912, 7.927], [6.744, 0.899, 8.717], [8.122, 7.117, 10.099], [7.1, 5.345, 6.183], [7.702, 2.66, 7.228], [7.386, 6.855, 8.687], [3.385, 9.16, 10.266], [7.171, 6.848, 5.503], [1.158, 4.007, 10.292], [4.676, 5.974, 9.764], [4.676, 1.219, 12.291], [10.124, 3.589, 10.553], [4.792, 9.867, 9.955], [8.59, 8.814, 13.835], [7.644, 8.548, 10.751], [1.708, 10.411, 6.786], [7.702, 8.119, 7.72], [9.097, 1.572, 5.413], [5.658, 4.191, 12.078], [2.904, 5.482, 15.01], [4.488, 10.1, 8.383], [6.295, 1.896, 7.525], [1.193, 8.121, 10.337], [5.48, 2.605, 12.197], [5.653, 8.899, 6.208], [4.717, 10.113, 6.774], [10.487, 3.394, 6.716], [5.237, 4.762, 10.643], [4.469, 5.511, 14.629], [3.553, 6.716, 10.658], [4.377, 5.399, 23.318], [0.818, 5.491, 19.535], [4.833, 5.392, 17.987], [5.816, 8.902, 21.792], [10.124, 1.798, 17.792], [8.862, 7.179, 17.475], [0.949, 7.329, 17.562], [7.518, 0.141, 19.17], [2.226, 7.155, 19.166], [3.328, 1.978, 19.508], [6.103, 1.82, 19.638], [6.087, 5.447, 19.64], [1.936, 5.401, 23.267], [0.566, 1.901, 21.786], [9.628, 8.9, 23.318], [4.701, 0.152, 21.5], [4.91, 7.025, 14.339], [4.775, 1.92, 18.024], [8.639, 8.859, 19.466], [9.95, 7.151, 21.504], [4.82, 8.953, 17.928], [4.702, 7.15, 21.505], [4.695, 9.204, 15.891], [9.952, 3.652, 21.502], [10.092, 8.9, 18.063], [1.936, 1.901, 23.26], [6.173, 7.122, 17.65], [8.482, 3.649, 22.895], [5.819, 1.9, 21.796], [7.595, 3.648, 19.225], [9.628, 5.4, 23.318], [7.504, 7.135, 19.189], [3.336, 8.872, 19.377], [4.702, 3.649, 21.504], [1.977, 0.148, 21.304], [8.715, 3.659, 17.38], [0.567, 5.402, 21.792], [1.936, 8.904, 23.265], [3.23, 3.648, 22.892], [7.187, 1.903, 23.274], [7.23, 3.646, 21.311], [6.212, 0.118, 17.611], [2.216, 3.672, 19.232], [10.122, 5.421, 17.741], [7.229, 0.156, 21.311], [0.807, 1.853, 19.585], [7.228, 7.15, 21.31], [4.377, 8.9, 23.316], [3.23, 0.149, 22.89], [8.641, 1.906, 19.294], [5.816, 5.399, 21.794], [8.92, 0.056, 17.588], [3.231, 7.149, 22.893], [7.186, 8.904, 23.265], [6.112, 8.912, 19.606], [1.98, 3.652, 21.306], [0.818, 8.87, 19.678], [8.481, 7.15, 22.894], [9.63, 1.899, 23.315], [9.95, 0.15, 21.5], [6.134, 3.646, 17.856], [0.817, 3.634, 17.779], [4.377, 1.898, 23.318], [3.37, 5.414, 19.421], [0.902, 0.041, 17.689], [2.233, 0.178, 19.211], [7.187, 5.402, 23.267], [0.134, 1.991, 15.756], [8.644, 5.399, 19.298], [1.979, 7.15, 21.31], [0.566, 8.901, 21.79], [8.482, 0.15, 22.894], [5.224, 2.023, 15.989], [4.722, 4.682, 13.269], [9.819, 4.964, 12.878], [7.688, 1.542, 15.235], [0.285, 6.181, 14.03], [7.262, 6.807, 15.677], [9.412, 1.412, 14.39], [6.024, 0.251, 15.488], [7.236, 8.993, 14.712], [0.207, 5.326, 15.777], [3.663, 7.12, 17.558], [1.836, 3.633, 15.818], [6.912, 3.267, 15.975], [2.979, 7.783, 15.551], [3.546, 3.664, 17.583], [7.852, 4.448, 14.608], [3.672, 0.229, 17.776], [5.569, 8.632, 13.153]]}, "run_times": ["melt and quench of 2 cells with the learned potential PET-MAD, 64 runs (162 atoms): 2,606 to 8,072 s each on 4 vCPUs (AMD EPYC, Intel Xeon).", "r²SCAN relaxation, 128 runs (162 atoms): 84 to 991 s each on 16 vCPUs (AMD EPYC, Intel Xeon).", "HSE06 single point, 4 runs (162 atoms): 425 to 813 s each on 16 vCPUs (AMD EPYC, Intel Xeon)."]}